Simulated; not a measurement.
{"formula": "MnSeS", "space_group": "C2/m", "property": "one free layer's structure and bands, and the energy to peel it off the crystal", "method": {"name": "r²SCAN+rVV10, with HSE06 for the gap that is marked so", "program": "dft", "known_error": "Layers with moments or a Hubbard U are all but untested against measurement, and in our tests of r²SCAN+rVV10 on others its exfoliation energies lay within the wide scatter of measurements for three crystals and 35% under the one measurement for a fourth, the gaps of 11 monolayers were on average a fifth narrower than tunnelling spectra give on a substrate (which itself narrows them), and the ionisation energies of three dichalcogenides were within 0.15 eV of the usual values on a substrate, so that with the narrow gaps their affinities came out 0.4 to 0.6 eV too large, while wide-gap BN's ionisation energy was 1.5 eV too small. Those tests were all without HSE06."}, "notes": ["X lies along the layer's a, and Y along its b.", "The layer's values leave out spin–orbit coupling.", "The free layer keeps the order of spins that it has within the crystal, and no other was tried.", "The shortest contact between the crystal's layers is Se–Se.", "The layer was relaxed with about 14 Å of vacuum between its images, keeping its symmetry, and wasn't tested for distortions or unstable vibrations. Its cell is converged to about 0.3% by its stress, with any steps made between relaxations in fixed cells.", "The space group and the ground state are the bulk crystal's, as are the sizes of the errors in the later notes, though their warnings about the method hold for the layer too.", "The remaining notes are on the crystal's structure and ground state.", "Without a U, r²SCAN+rVV10 can turn an insulating sulfide or selenide with moments into a metal, as r²SCAN did GaV₄S₈ in our tests, though most such metals had no gap in HSE06 either.", "r²SCAN+rVV10 can give a metal moments that are too large, or that the real one lacks, and can choose the wrong order.", "r²SCAN's large moments on Mn made several metals' volumes over 5% too large in our tests."], "caution": "Some of these results are doubtful; see the notes after them.", "structure": {"free_layer": {"layer_group_in_its_standard_setting": "p2/m11", "cell": {"a": 3.436, "b": 5.949, "gamma": 90.0}, "columns": ["element", "x", "y", "height_Å", "moment_within_its_sphere_μB"], "atoms": [["Mn", 0.0, 0.0, 0.0, 3.08], ["Mn", 0.5, 0.5, 0.0, 3.06], ["Se", 0.0, 0.665, -1.464, -0.12], ["Se", 0.0, 0.335, 1.464, -0.12], ["S", 0.5, 0.1685, -1.251, -0.1], ["S", 0.5, 0.8315, 1.251, -0.1]], "relaxed_in": "r²SCAN+rVV10"}, "bulk_crystal": {"cell": {"a": 11.991, "b": 3.432, "c": 5.965, "beta": 98.38}, "sites": [["Mn", "2a", 0, 0, 0], ["Mn", "2d", 0, 0.5, 0.5], ["Se", "4i", 0.1235, 0, 0.3704], ["S", "4i", 0.3943, 0, 0.138]], "relaxed_in": "r²SCAN+rVV10", "starting_structure": "a calculated one from the Alexandria database"}}, "values": {"exfoliation_energy_meV_per_Å2": 18.6, "exfoliation_energy_meV_per_atom": 64, "exfoliation_energy_from_a_better_stacking_meV_per_Å2": 19.5, "layer_band_gap_eV": 0.12, "layer_gap_is_direct": false, "layer_least_direct_gap_within_one_spin_eV": 0.4, "layer_valence_top_at": "Γ", "layer_conduction_bottom_at": "X", "layer_band_gap_hse06_eV": 0.09, "layer_ionisation_energy_eV": 5.4, "layer_electron_affinity_eV": 5.28, "layer_magnetic_order": "ferromagnetic", "layer_net_moment_μB_per_formula_unit": 3.0, "layer_thickness_between_outermost_nuclei_Å": 2.93, "layer_strain_when_freed_percent": {"least": -0.3, "greatest": 0.1}, "layer_spacing_in_the_crystal_Å": 5.93, "shortest_contact_between_layers_Å": 3.63}, "ground_state": {"method": "r²SCAN+rVV10", "program": "dft", "energy_above_hull_meV_per_atom": 10, "magnetic_order": "ferromagnetic", "kind_of_order_is_decided_in_this_method": false}, "notes_on_the_results": {"notes": ["By an estimate from runs of rigid layers, the crystal would gain 0.9 meV/Å² by sliding its layers to another stacking.", "Where the edges lie is less sure than the gap, since other valleys may come close.", "In HSE06, by the DFT code, at the same positions and without spin–orbit coupling, the layer's gap is 0.09 eV. The crystal's gap in HSE06 is zero.", "r²SCAN can give a metal moments that the real one lacks, so the layer's may be false, and so may the gap that it has with them.", "The remaining notes are on the crystal's structure and ground state.", "The magnetic order is undecided, since the lowest states are too close to rank with confidence."]}, "run_times": {"this_property": ["r²SCAN+rVV10 single point, 10 runs (6 atoms, spin-polarised): from 10 s (160 k-points, cell with vacuum) to 53 s (1,760 k-points) on 16 vCPUs (AMD EPYC), summing to 6.3 min.", "r²SCAN+rVV10 single point (6 atoms, 54 k-points, spin-polarised, cell with vacuum): 19 s on 4 vCPUs (AMD EPYC).", "r²SCAN+rVV10 relaxation in a fixed cell, 4 runs (6 atoms, 160 k-points, spin-polarised, cell with vacuum): from 13 s (4 steps) to 19 s (3 steps) on 16 vCPUs (AMD EPYC), summing to 63 s.", "r²SCAN+rVV10 single point with band energies, 2 runs (6 atoms, 54 k-points, spin-polarised, cell with vacuum): 11 s (bands at 35 k-points) and 16 s (bands at 116 k-points) on 16 vCPUs (AMD EPYC).", "HSE06 single point with band energies, 5 runs (6 atoms, spin-polarised): from 29 s (18 k-points, bands at 4 k-points, cell with vacuum) to 39 s (128 k-points, bands at 5 k-points) on 16 vCPUs, summing to 2.9 min.", "PBEsol+U single point, 12 runs (6 atoms, spin-polarised): from 5 s (25 k-points) to 10 s (15 k-points, cell with vacuum) on 4 vCPUs (AMD EPYC), summing to 88 s.", "PBEsol+U search for the lowest filling of the orbitals, 2 runs (6 atoms, spin-polarised, light settings): 27 s (25 k-points) and 45 s (15 k-points, cell with vacuum) on 4 vCPUs (AMD EPYC).", "Together these used 3.0 vCPU-hours."]}}